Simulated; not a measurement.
{"property": "capture of carriers at a defect's level", "host": "α-Al₂O₃", "formula": "Al2O3", "space_group": "R-3c", "defect": "an interstitial H next to an interstitial H", "symbol": "H_i–H_i", "level": "(+1/0)", "series": ["Capture at the levels of H_i–H_i in α-Al₂O₃", "Capture at the (+1/0) level of H_i in α-Al₂O₃, alone and with a neighbouring defect"], "method": "Every value is calculated by DFT, and not measured, in our plane-wave PAW DFT code. Each is under its method's name: the screened hybrid HSE06; DD-r²SCAN, which is r²SCAN with a share of 1/ε∞ = 0.322 of unscreened exact exchange; the middle-range hybrid HISS; or plain r²SCAN, whose gap is too narrow. The cell has 190 sites, on r²SCAN's lattice, with one mean-value k-point and smooth cutoffs centred on 510 eV (HSE06 and HISS) and 540 eV (DD-r²SCAN and r²SCAN). Each charge's start came from a search of many sites, shapes and spins in r²SCAN and HSE06, on an earlier build. HSE06 relaxed those starts. To find two states that a downhill path joins, one charge's structure is then given the other charge and relaxed. Each method relaxed both states at those spins, and followed each along the line through the minima, with closed shells kept unpolarised. Lower electronic states were searched for at both minima's structures, and not at the other points. The points take a looser SCF tolerance than the default, which moved a test's energy by under 0.2 meV. Where the carrier leaves its orbital on the defect, the difference of the two curves is extended as a straight line. Levels have Kumagai and Oba's correction (Phys. Rev. B 89, 195205), and count from that method's own band edges. The ions beyond the cell are added, as a second vibration that a point charge displaces, to the relaxation energies, Huang–Rhys factors, light, barriers and cross-sections. Cross-sections follow Alkauskas, Yan and Van de Walle (Phys. Rev. B 90, 075202), on each method's anharmonic curves. All take HSE06's electron–phonon coupling with the bands within 26 meV of the edge, uncorrected for the cell's charge, and a point charge's Sommerfeld factor at HSE06's harmonic mean mass. That analysis is by our own code. There is no spin–orbit coupling, dispersion term, vibrational entropy or narrowing of the gap by vibrations.", "lab_check": {"result": "This kind missed most of the marks that were set before it was compared with measurements. Only its levels passed. The figures are HSE06's, mostly for Si, Ge and GaN, and no gate oxide or silicon nitride was checked.", "levels": "Passed in HSE06 and DD-r²SCAN, and missed in the other two. 55 of 57 were found, and missed by 0.13 eV on average (10% of the gap), and by up to 0.67. DD-r²SCAN's missed by 0.13, HISS's by 0.18 and r²SCAN's by 0.28. Differences within a host missed by 0.14 eV, which is 90% of their mean size, though those over 0.2 eV had the right sign in 93% of pairs. The only three in oxides (Ga₂O₃ and ZnO) were all about 0.4 eV too shallow (34 to 71% of their depth). HSE06's gaps of GaN and AlN are 8% too narrow, and the other hybrids' 5 to 16% too wide. Oxides' gaps may be further off.", "relaxation_energies": "Missed. 20 were too large by 0.17 eV on average (53% of the measured mean), as an offset and not a factor, and the other hybrids' were larger still. In GaN about 0.07 eV of that comes from how the measured ones are defined. Changes within a host were good to 28%, and those over 0.1 eV had the right sign in 96% of pairs. Ten phonon energies were 37% too low, largely as they leave out the ions beyond the cell.", "light": "Missed. All 16 energies were too low, by 0.45 eV on average (17%; DD-r²SCAN's missed by 12% and HISS's by 11%) and by up to 1.3 in ZnO, though changes over 0.2 eV within a host all had the right sign. Ten widths in GaN were within 11% on average, but their order was unreliable.", "cross_sections": "Missed badly. 30 of 44 got a value. The 16 that release under three times their relaxation energy were off by a median factor of 10, and by up to 10⁵. The other 14 were off by a median factor of about 6,000, and by up to 10¹⁰ or more, nearly all too low, as were all 7 at attractive centres.", "barriers": "Missed. The cross-sections' own had a value for only 11, which missed by 0.02 eV on average, or as much as their size. Of the 16 classical barriers on the curves, 8 were under 0.1 eV, and the rest were 0.12 to 2.3 eV. So a high barrier or a small cross-section here doesn't show that the real capture is slow."}, "known_error": "A random sample, of 69 levels of 25 defects, was repeated in HSE06 in a cell about twice as large, at one k-point. In gaps over 2 eV the levels moved by 0.3% of the gap on average, the relaxation energies by 1.5% of their mean and the barriers by 5% of theirs. In narrower gaps those were 1.3%, 7% and 27%, the last mostly in a few cases. Cross-sections typically moved under twofold, but at worst by over 10⁵ (in Ge). By the later, fuller set of those repeats, about one in nine distances between the minima, and one in seven Huang–Rhys factors, moved by 10% or more. Searching 26 crossings in all coordinates changed their barriers by about 20% of their mean, and lowered 5 by over 0.1 eV. In a small cell, VASP's HSE06 repeated 172 sums of the two relaxation energies to 0.3% of their mean in the wider gaps, and to 0.5% in the narrower. In one more it ended in another electronic state, and was 55% higher. A barrier that rests on an extended curve is rough. Searching 61 defects again, with three times the random moves, found a lower state at 7 of their 183 stable charges (4%).", "definitions": "Q is the mass-weighted distance along the straight line from the higher charge's minimum (x = 0) to the lower's (x = 1). A charge's relaxation energy is its energy at the other's structure above its own minimum. Its phonon energy is from the cell's curvature along Q about that minimum, and its Huang–Rhys factor counts the phonons in its relaxation. A barrier on the curves is the least classical energy at which the two states meet, with the carrier at its band's edge. Tunnelling or a crossing off the line can make a real activation energy far lower, and a repulsive centre's field adds to it. Marcus's is (released − λ)²/4λ, for the mean relaxation energy λ, where the two are within twofold. A capture is inverted if it releases more than the final charge's relaxation energy. Light's energies are vertical ones, between the level and that band's edge. They're given where they lie in the gap and both charges keep the carrier on the defect, and don't show that it glows. A width is at half height, for a Gaussian. It takes one vibration along the line for all those in the cell, and so is narrower than they would give wherever soft and stiff ones both take part. A cross-section is for direct capture by many phonons alone, into one final structure, and is the coefficient over √(3kT/m), with the density-of-states mass. It leaves out capture through excited or hydrogen-like states, other vibrations, Auger capture and light, so a real one can be far larger. The carrier is taken to be in its band, though many oxides trap holes by themselves. A host's atom between the sites, with an empty site beside it, has sometimes just swung aside by about 1 Å, with its bonds whole. A small v is a vacancy.", "notes_with_values_in_HSE06_unless_they_name_another_method": ["Some of these results are doubtful; see the notes after them."], "band_gap_eV": {"HSE06": 8.11, "DD-r²SCAN": 10.15, "HISS": 9.45, "r²SCAN": 7.15}, "level_above_valence_band_eV": {"HSE06": 1.92, "DD-r²SCAN": 2.95, "HISS": 2.45, "r²SCAN": 1.15}, "distance_between_the_minima_u½Å": {"HSE06": 1.91, "DD-r²SCAN": 1.96, "HISS": 1.96, "r²SCAN": 1.87}, "longest_move_of_an_atom_Å": {"HSE06": 0.79, "DD-r²SCAN": 0.81, "HISS": 0.82, "r²SCAN": 0.76}, "part_of_each_relaxation_energy_from_ions_beyond_the_cell_eV": 0.39, "states": [{"charge": 1, "net_spin_μB": 1, "structure_in_HSE06": "One H lies between the sites, with 1 H at 1.14 Å, 4 O at 1.76 to 2.12 Å and 2 Al at 1.98 to 2.11 Å. One H lies between the sites, with 1 O at 1.06 Å and 1 H at 1.14 Å. Those two atoms are 1.14 Å apart.", "relaxation_is_a_rough_one_from_an_extended_curve_in": "r²SCAN", "relaxation_energy_eV": {"HSE06": 1.88, "DD-r²SCAN": 2.26, "HISS": 2.27, "r²SCAN": 1.76}, "phonon_energy_meV": {"HSE06": 149, "DD-r²SCAN": 172, "HISS": 172, "r²SCAN": 126}, "Huang_Rhys_factor": {"HSE06": 14.0, "DD-r²SCAN": 15.0, "HISS": 15.0, "r²SCAN": 14.0}}, {"charge": 0, "net_spin_μB": 0, "structure_in_HSE06": "One H lies between the sites, with 1 H at 0.71 Å, 3 O at 1.77 to 1.97 Å and 2 Al at 1.97 to 1.99 Å. One H lies between the sites, with 1 H at 0.71 Å, 3 O at 1.77 to 1.97 Å and 2 Al at 1.97 to 1.99 Å. Those two atoms are 0.71 Å apart.", "relaxation_energy_eV": {"HSE06": 3.84, "DD-r²SCAN": 4.24, "HISS": 4.28, "r²SCAN": 3.6}, "phonon_energy_meV": {"HSE06": 85, "DD-r²SCAN": 84, "HISS": 85, "r²SCAN": 88}, "Huang_Rhys_factor": {"HSE06": 44.0, "DD-r²SCAN": 49.0, "HISS": 49.0, "r²SCAN": 40.0}}], "electron_capture": {"reaction": "H_i–H_i(+1) + e⁻ → H_i–H_i(0)", "centre": "attractive", "energy_released_eV": {"HSE06": 6.19, "DD-r²SCAN": 7.2, "HISS": 7.0, "r²SCAN": 6.0}, "Marcus's_barrier_eV": {"DD-r²SCAN": 1.2, "HISS": 1.06}, "emitted_light_eV": {"HSE06": 2.35, "DD-r²SCAN": 2.95, "HISS": 2.72, "r²SCAN": 2.4}, "its_width_at_0_K_eV": {"HSE06": 1.2, "DD-r²SCAN": 1.15, "HISS": 1.16, "r²SCAN": 1.3}, "absorbed_light_that_frees_the_carrier_eV": {"HSE06": 8.07, "DD-r²SCAN": 9.46, "HISS": 9.27}, "doubts_on_the_cross_section": "With the coupling at H_i–H_i(+1) instead, HSE06 gives 3.6e-17 cm². An attractive centre often captures much faster through its hydrogen-like states.", "direct_multiphonon_cross_section_at_300_K_cm²": {"HSE06": 3.9e-20, "DD-r²SCAN": 2.6e-22, "HISS": 2.3e-21, "r²SCAN": 6e-20}, "its_range_among_the_hybrids_in_decades": 2.2, "in_HSE06": {"coupling_eV_per_u½Å": 0.0044, "coupling_taken_at": "H_i–H_i(0)", "Sommerfeld_factor_at_300_K": 10.0, "coefficient_at_300_K_cm³_per_s": 7.3e-13, "cross_section_cm²": {"150 K": 7.2e-20, "450 K": 3.2e-20}, "its_activation_energy_near_300_K_eV": -0.02}}, "hole_capture": {"reaction": "H_i–H_i(0) + h⁺ → H_i–H_i(+1)", "centre": "neutral", "energy_released_eV": {"HSE06": 1.92, "DD-r²SCAN": 2.95, "HISS": 2.45, "r²SCAN": 1.15}, "barrier_rests_on_an_extended_curve_in": "HISS and r²SCAN", "barrier_on_the_curves_eV": {"HSE06": 0.0, "DD-r²SCAN": "not found, as the level stops moving", "HISS": 0.02, "r²SCAN": 0.09}, "Marcus's_barrier_eV": {"DD-r²SCAN": 0.01, "HISS": 0.05}, "emitted_light_eV": {"DD-r²SCAN": 0.69, "HISS": 0.18}, "absorbed_light_that_frees_the_carrier_eV": {"HSE06": 5.77, "DD-r²SCAN": 7.2, "HISS": 6.73, "r²SCAN": 4.75}, "direct_multiphonon_cross_section_at_300_K_cm²": {"HSE06": 2.1e-15, "HISS": 1.4e-15, "r²SCAN": 2.8e-16}, "its_range_among_the_hybrids_in_decades": 0.2, "in_HSE06": {"coupling_eV_per_u½Å": 0.015, "coupling_taken_at": "H_i–H_i(+1)", "Sommerfeld_factor_at_300_K": 1.0, "coefficient_at_300_K_cm³_per_s": 1.7e-08, "cross_section_cm²": {"150 K": 3e-15, "450 K": 1.6e-15}, "its_activation_energy_near_300_K_eV": -0.01}}, "agreement_between_methods": {"the_level_lies": {"in the gap's lower half": "HSE06, DD-r²SCAN, HISS and r²SCAN"}, "the_lower_barrier_on_the_curves_is": {"the hole's": "HSE06, HISS and r²SCAN"}, "the_electron's_capture_is": {"inverted": "HSE06, DD-r²SCAN, HISS and r²SCAN"}, "the_hole's_capture_is": {"inverted": "HSE06, DD-r²SCAN and HISS", "not inverted": "r²SCAN"}, "range_of_λ_among_the_hybrids_as_percent_of_its_mean": 13}, "atoms_in_HSE06": {"orbital_that_takes_the_carrier": "By Löwdin's projections at x = 0.43 and one k-point, which can make like atoms differ, it has 24% on H1 (mostly s), 21% on O1 (mostly p), 12% on H2 (mostly s), 7% on O2 (mostly p), 7% on O4 (mostly p) and 6% on O5 (mostly p), and 1% on the half of the atoms that is furthest from the defect.", "bonds_and_near_distances_that_change_most_Å_from_+1_to_0": ["O1–H2 1.055 → 1.966", "H1–H2 1.141 → 0.715", "O1–Al5 2.149 → 1.923", "Al2–O7 1.846 → 1.960", "Al3–O1 2.105 → 2.001", "Al2–O1 1.996 → 1.903"], "columns": "atom | place at x = 0, in Å from the defect's middle | move to x = 1, in Å | moments at x = 0 and 1, in μB | Bader charges likewise", "nearest_atoms": ["H1 | 0.31 -0.45 -0.17 | 0.21 0.27 0.04 | 0.31 0.00 | -0.03 -0.04", "H2 | -0.31 0.45 0.17 | 0.12 -0.71 -0.32 | 0.09 0.00 | 0.50 -0.04", "O1 | -0.66 1.14 0.88 | -0.13 0.07 0.12 | 0.10 0.00 | -1.54 -1.71", "O2 | 1.08 -1.62 -1.24 | 0.03 -0.04 -0.04 | 0.10 0.00 | -1.67 -1.71", "O3 | -0.58 -1.71 0.99 | -0.03 -0.05 0.01 | 0.07 0.00 | -1.69 -1.72", "O4 | 1.84 -0.13 0.98 | 0.04 0.01 0.01 | 0.06 0.00 | -1.70 -1.71", "Al1 | 0.16 -0.21 -2.13 | 0.01 -0.01 0.04 | 0.04 0.00 | 2.59 2.59", "O5 | -1.51 -0.29 -1.24 | -0.04 -0.03 -0.04 | 0.06 0.00 | -1.70 -1.71", "Al2 | 0.23 -0.30 1.94 | -0.07 0.08 -0.13 | 0.03 0.00 | 2.59 2.59", "O6 | 0.92 1.30 -1.25 | 0.03 0.02 -0.02 | 0.05 0.00 | -1.70 -1.72", "Al3 | -2.30 1.20 -0.43 | 0.06 -0.02 0.06 | 0.01 0.00 | 2.58 2.59", "Al4 | 0.22 2.63 0.05 | -0.06 -0.08 0.05 | 0.01 0.00 | 2.59 2.59", "Al5 | -2.27 1.13 2.30 | 0.05 0.03 -0.03 | 0.00 0.00 | 2.59 2.59", "O7 | 0.90 -1.52 3.15 | -0.01 0.03 -0.04 | 0.00 0.00 | -1.73 -1.73"]}, "curves_in_HSE06": {"columns": "x | Q in u½Å | the cell's energy in eV above its own minimum, of H_i–H_i(+1) | of H_i–H_i(0). Brackets mark a point that the curve leaves out, as one charge's electrons are changing their state there or before it, and a dash one that wasn't obtained.", "points": ["-0.35 | -0.68 | 2.679 | 8.148", "-0.29 | -0.55 | 1.451 | 6.657", "-0.21 | -0.40 | 0.607 | 5.434", "-0.19 | -0.36 | 0.453 | 5.157", "0.00 | 0.00 | 0.000 | 3.450", "0.14 | 0.27 | 0.099 | 2.449", "0.29 | 0.55 | 0.290 | 1.572", "0.43 | 0.82 | 0.530 | 0.873", "0.57 | 1.09 | 0.826 | 0.409", "0.71 | 1.37 | 1.134 | 0.162", "0.86 | 1.64 | 1.365 | 0.045", "1.27 | 2.42 | 1.728 | 0.318", "1.36 | 2.59 | 1.921 | 0.611", "1.52 | 2.90 | 2.448 | 1.384", "1.70 | 3.26 | 3.269 | 2.548"]}, "host_crystal": {"primitive_cell_Å": ["-4.7596 0.0000 0.0000", "2.3798 -4.1219 0.0000", "-2.3798 1.3740 4.3321"], "supercell_matrix": [[-2, -3, -1], [0, 2, -1], [3, 0, -1]], "nearest_image_Å": 12.7, "means_over_directions_in_r²SCAN": {"optical_permittivity": 3.1, "static_permittivity": 10.1, "mean_longitudinal_optical_phonon_meV": 108}, "masses_of_one_band_and_valley_in_HSE06": {"electron": {"density_of_states": 0.38, "harmonic_mean": 0.38}, "hole": {"density_of_states": 2.1, "harmonic_mean": 0.9}}}, "notes_on_the_results": {"notes_with_values_in_HSE06_unless_they_name_another_method": ["H_i–H_i(+1) is never the lowest charge (a negative U), by at least 2.20 eV: +2 and 0 are equal at 4.13 eV from the valence band's edge.", "In HSE06, DD-r²SCAN, HISS and r²SCAN an atom moves by over 0.6 Å, so one straight vibration describes the change only roughly.", "In DD-r²SCAN the level stops moving along the line before it reaches the valence band. An excited state, which an extended curve may follow, or other motions could still take it there, so this doesn't show that holes are captured slowly."]}, "run_times": ["HSE06 relaxation and search for lower electronic states in our DFT code, 3 runs (192 atoms): 20 to 33 s each on one H100.", "HSE06 in our DFT code: both charges' relaxations, the points of both curves, and the searches for lower electronic states (192 atoms): 184 s on one H100.", "HSE06 relaxation of the perfect supercell, and band edges in the primitive cell, in our DFT code (190 atoms): 22 s on one H200.", "HSE06 electron–phonon couplings with the band edges in our DFT code (192 atoms): 103 s on one H100.", "DD-r²SCAN in our DFT code: both charges' relaxations, the points of both curves, and the searches for lower electronic states (192 atoms): 222 s on one H100.", "DD-r²SCAN relaxation of the perfect supercell, and band edges in the primitive cell, in our DFT code (190 atoms): 14 s on one H200.", "HISS in our DFT code: both charges' relaxations, the points of both curves, and the searches for lower electronic states (192 atoms): 214 s on one H100.", "HISS relaxation of the perfect supercell, and band edges in the primitive cell, in our DFT code (190 atoms): 28 s on one H200.", "r²SCAN in our DFT code: both charges' relaxations, the points of both curves, and the searches for lower electronic states (192 atoms): 632 s on 32 vCPUs (Intel Xeon 6975P-C).", "r²SCAN relaxation of the perfect supercell, and band edges in the primitive cell, in our DFT code (190 atoms): 12 s on 32 vCPUs (AMD EPYC)."]}